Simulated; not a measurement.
{"series": "F at the As vacancy of In₀.₅Ga₀.₅As in a stack of Al₂O₃ on cation-terminated In₀.₅Ga₀.₅As(001), by its depth at interface 1, the upper cation-terminated (001) face of In₀.₅Ga₀.₅As under Al₂O₃", "what_changes": "its depth, and with it the local bonds and strain, which differ from site to site", "about": "These values are gathered from the members' own records, and the series may have further members that aren't given here. A pair of members is compared in the methods that have both. The methods disagree on it if two put it in opposite orders, each by more than any stated margin, and it's otherwise too close to tell if one is within that margin. Signs are counted likewise. A percentage is null where the mean size is within the margin. Agreement between methods doesn't show that they're right.", "quantities": [{"quantity": "the binding energy against the free atoms or radicals, in eV, with the Fermi level at mid-gap in In₀.₅Ga₀.₅As", "methods_and_checks": ["Plane-wave PAW DFT, with waves that fade out about a cutoff of 510 eV and end at 561, the one k-point (¼, ¼, ¼) and 0.01 eV of Gaussian smearing. The meta-GGA r²SCAN and the screened hybrid HSE06 each relaxed all the atoms, at a fixed lattice. The learned potential PET-MAD proposed the forms. Each defect is in its lowest held charge, and a group such as OH is whole unless a note says otherwise. A layer's band edges are calculated apart, in the same functional on a k-mesh, and lined up by the potential at its inner atoms. They are the bulk material's, and lack a thin layer's confinement, though a monolayer's are those of the lone sheet. A crystal's have r²SCAN's shift from spin–orbit coupling, which nothing else has, and a glass's lie in the tails of its bands. Against 10 measured activation energies of H₂'s reaction with dangling bonds and of the H's loss, with zero-point terms, HSE06 was 0.35 eV off on average (16% of their size). That missed our marks, but beat predicting no change between like cases. The others' mean misses were: HISS 0.36 eV (17%), r²SCAN 0.39 eV (18%). At the Si and Ge of a channel, its barriers counted from H₂ in the gas were on average 0.33 eV too low (21%), and its energies to free an H atom 0.48 eV too high (18%). Some of the measured barriers count from H₂ dissolved in the oxide, which could move that first error by 0.1 eV (6%) either way. Those are all in Si, SiGe, SiC or SiO₂, and no other material's, passivant's or step's energy was checked. r²SCAN's anharmonic X–H stretches were on average 2.6% from 12 measured ones, some of them on free surfaces. That failed our check, as it did no better between like cases than predicting no change. Against 10 measured levels of dangling bonds at Si and SiC under SiO₂, HSE06 was 0.58 eV off on average (28% of the gap). That failed our check, as it did no better between like cases than predicting no change. On Si its +1/0 levels were on average 0.31 eV too low (28%), and its 0/−1 levels 0.13 eV too high (12%). On SiC those of a C adatom over a second-layer C, which may not be the measured centre, were 2.01 eV too high (62%). Against 46 measured levels of main-group defects in bulk crystals, placed in the middle of such stacks' channels, HSE06 gave a value for 43, and was 0.13 eV off on average (7% of the gap). That missed our marks, but beat predicting no change between like cases. Against 24 measured levels of transition metals placed likewise, HSE06 was 0.18 eV off on average (13% of the gap). That passed our check. Against 9 measured levels in insulators, which are less surely assigned, HSE06 gave a value for 7, and was 0.54 eV off on average (8% of the insulator's calculated gap), mostly too low. That missed our marks, but beat predicting no change between like cases. Against 36 measured valence offsets at insulators, HSE06 was 0.73 eV off on average (36% of their size), mostly too low. That missed our marks, but beat predicting no change between like cases. HSE06's isotropic hyperfine couplings were a median of 22% from 9 measured ones. That missed our marks, but beat predicting no change between like cases. For Al₂O₃ on cation-terminated In₀.₅Ga₀.₅As(001), the HSE06 barrier for holes from In₀.₅Ga₀.₅As into amorphous Al₂O₃, as a mean over its interfaces, is 0.50 eV (19%) under one laboratory's measurement. For Al₂O₃ on cation-terminated In₀.₅Ga₀.₅As(001), the HSE06 barrier for electrons from the valence edge of In₀.₅Ga₀.₅As into amorphous Al₂O₃, as a mean over its interfaces, is 0.08 eV (2%) under the median of 2 laboratories' measurements. On Al₂O₃ on cation-terminated In₀.₅Ga₀.₅As(001): The disorder of so small a cell leaves a built-in field of about 0.5 V/nm in the film, in HSE06, which shifts its levels with depth."], "members": [{"member": "at a depth of 2.0 Å (As89, which was bonded to two Ga and two In)", "note": "At mid-gap HSE06 has the charge +1 when bare, and 0 with the passivant. Bare: In HSE06 these atoms have left their sites in the clean stack, by up to 1.9 Å: in charge +1, 0, −1, −2 and −3, In99. The energies and levels of such a charge include that rearrangement.", "HSE06": 4.34, "HISS": 4.4, "r²SCAN": 4.65}, {"member": "at a depth of 4.9 Å (As75, which was bonded to two Ga and two In)", "note": "At mid-gap HSE06 has the charge +1 when bare, and +2 with the passivant. Bare: In HSE06's charge −3 a neighbouring In has moved into the vacant site and left its own, which makes another defect. So a level between such a charge and another joins two different defects. Bare: In HSE06 these atoms have left their sites in the clean stack, by up to 1.5 Å: in charge −2, In67. The energies and levels of such a charge include that rearrangement. Bare: In charge 0 and −3 the atoms ended in different forms in HSE06 and r²SCAN, so part of their difference is one of structure. Bare: In HSE06's charge +1 and 0 the stack has rebonded well beyond the defect, and an atom over 5 Å away has moved by over 1 Å. Its energy and levels include that rearrangement. With the passivant: In charge +1 the atoms ended in different forms in HSE06 and r²SCAN, so part of their difference is one of structure. With the passivant: In HSE06's charge +2 and +1 the stack has rebonded well beyond the defect, and an atom over 5 Å away has moved by over 1 Å. Its energy and levels include that rearrangement.", "HSE06": 4.74, "HISS": 4.92, "r²SCAN": 4.89}, {"member": "at a depth of 7.9 Å (As57, which was bonded to two Ga and two In)", "note": "At mid-gap HSE06 has the charge +1 when bare, and +2 with the passivant. Bare: In HSE06's charge −3 a neighbouring In has moved into the vacant site and left its own, which makes another defect. So a level between such a charge and another joins two different defects.", "HSE06": 4.53, "HISS": 4.7, "r²SCAN": 4.8}], "agreement": {"margin": 0.05, "all methods": {"on_each_member's_sign": {"agree": 3, "disagree": 0}, "on_each_pair's_order": {"agree": 3, "disagree": 0}}, "HISS against HSE06": {"on_each_member's_sign": {"agree": 3, "disagree": 0}, "on_each_pair's_order": {"agree": 3, "disagree": 0}, "mean_difference": 0.137, "mean_absolute_difference_as_percent_of_the_mean_size": 3.0, "mean_absolute_difference_in_changes_between_members_as_percent_of_their_mean_size": 30.0}, "r²SCAN against HSE06": {"on_each_member's_sign": {"agree": 3, "disagree": 0}, "on_each_pair's_order": {"agree": 3, "disagree": 0}, "mean_difference": 0.243, "mean_absolute_difference_as_percent_of_the_mean_size": 5.4, "mean_absolute_difference_in_changes_between_members_as_percent_of_their_mean_size": 40.0}}}, {"quantity": "the energy that passivation takes up, in eV, with atoms exchanged with their elements and the Fermi level at mid-gap in In₀.₅Ga₀.₅As", "methods_and_checks": ["Plane-wave PAW DFT, with waves that fade out about a cutoff of 510 eV and end at 561, the one k-point (¼, ¼, ¼) and 0.01 eV of Gaussian smearing. The meta-GGA r²SCAN and the screened hybrid HSE06 each relaxed all the atoms, at a fixed lattice. The learned potential PET-MAD proposed the forms. Each defect is in its lowest held charge, and a group such as OH is whole unless a note says otherwise. A layer's band edges are calculated apart, in the same functional on a k-mesh, and lined up by the potential at its inner atoms. They are the bulk material's, and lack a thin layer's confinement, though a monolayer's are those of the lone sheet. A crystal's have r²SCAN's shift from spin–orbit coupling, which nothing else has, and a glass's lie in the tails of its bands. Against 10 measured activation energies of H₂'s reaction with dangling bonds and of the H's loss, with zero-point terms, HSE06 was 0.35 eV off on average (16% of their size). That missed our marks, but beat predicting no change between like cases. The others' mean misses were: HISS 0.36 eV (17%), r²SCAN 0.39 eV (18%). At the Si and Ge of a channel, its barriers counted from H₂ in the gas were on average 0.33 eV too low (21%), and its energies to free an H atom 0.48 eV too high (18%). Some of the measured barriers count from H₂ dissolved in the oxide, which could move that first error by 0.1 eV (6%) either way. Those are all in Si, SiGe, SiC or SiO₂, and no other material's, passivant's or step's energy was checked. r²SCAN's anharmonic X–H stretches were on average 2.6% from 12 measured ones, some of them on free surfaces. That failed our check, as it did no better between like cases than predicting no change. Against 10 measured levels of dangling bonds at Si and SiC under SiO₂, HSE06 was 0.58 eV off on average (28% of the gap). That failed our check, as it did no better between like cases than predicting no change. On Si its +1/0 levels were on average 0.31 eV too low (28%), and its 0/−1 levels 0.13 eV too high (12%). On SiC those of a C adatom over a second-layer C, which may not be the measured centre, were 2.01 eV too high (62%). Against 46 measured levels of main-group defects in bulk crystals, placed in the middle of such stacks' channels, HSE06 gave a value for 43, and was 0.13 eV off on average (7% of the gap). That missed our marks, but beat predicting no change between like cases. Against 24 measured levels of transition metals placed likewise, HSE06 was 0.18 eV off on average (13% of the gap). That passed our check. Against 9 measured levels in insulators, which are less surely assigned, HSE06 gave a value for 7, and was 0.54 eV off on average (8% of the insulator's calculated gap), mostly too low. That missed our marks, but beat predicting no change between like cases. Against 36 measured valence offsets at insulators, HSE06 was 0.73 eV off on average (36% of their size), mostly too low. That missed our marks, but beat predicting no change between like cases. HSE06's isotropic hyperfine couplings were a median of 22% from 9 measured ones. That missed our marks, but beat predicting no change between like cases. For Al₂O₃ on cation-terminated In₀.₅Ga₀.₅As(001), the HSE06 barrier for holes from In₀.₅Ga₀.₅As into amorphous Al₂O₃, as a mean over its interfaces, is 0.50 eV (19%) under one laboratory's measurement. For Al₂O₃ on cation-terminated In₀.₅Ga₀.₅As(001), the HSE06 barrier for electrons from the valence edge of In₀.₅Ga₀.₅As into amorphous Al₂O₃, as a mean over its interfaces, is 0.08 eV (2%) under the median of 2 laboratories' measurements. On Al₂O₃ on cation-terminated In₀.₅Ga₀.₅As(001): The disorder of so small a cell leaves a built-in field of about 0.5 V/nm in the film, in HSE06, which shifts its levels with depth."], "members": [{"member": "at a depth of 2.0 Å (As89, which was bonded to two Ga and two In)", "note": "At mid-gap HSE06 has the charge +1 when bare, and 0 with the passivant. Bare: In HSE06 these atoms have left their sites in the clean stack, by up to 1.9 Å: in charge +1, 0, −1, −2 and −3, In99. The energies and levels of such a charge include that rearrangement.", "HSE06": -3.56, "HISS": -3.75, "r²SCAN": -3.79}, {"member": "at a depth of 4.9 Å (As75, which was bonded to two Ga and two In)", "note": "At mid-gap HSE06 has the charge +1 when bare, and +2 with the passivant. Bare: In HSE06's charge −3 a neighbouring In has moved into the vacant site and left its own, which makes another defect. So a level between such a charge and another joins two different defects. Bare: In HSE06 these atoms have left their sites in the clean stack, by up to 1.5 Å: in charge −2, In67. The energies and levels of such a charge include that rearrangement. Bare: In charge 0 and −3 the atoms ended in different forms in HSE06 and r²SCAN, so part of their difference is one of structure. Bare: In HSE06's charge +1 and 0 the stack has rebonded well beyond the defect, and an atom over 5 Å away has moved by over 1 Å. Its energy and levels include that rearrangement. With the passivant: In charge +1 the atoms ended in different forms in HSE06 and r²SCAN, so part of their difference is one of structure. With the passivant: In HSE06's charge +2 and +1 the stack has rebonded well beyond the defect, and an atom over 5 Å away has moved by over 1 Å. Its energy and levels include that rearrangement.", "HSE06": -3.96, "HISS": -4.27, "r²SCAN": -4.04}, {"member": "at a depth of 7.9 Å (As57, which was bonded to two Ga and two In)", "note": "At mid-gap HSE06 has the charge +1 when bare, and +2 with the passivant. Bare: In HSE06's charge −3 a neighbouring In has moved into the vacant site and left its own, which makes another defect. So a level between such a charge and another joins two different defects.", "HSE06": -3.75, "HISS": -4.05, "r²SCAN": -3.94}], "agreement": {"margin": 0.05, "all methods": {"on_each_member's_sign": {"agree": 3, "disagree": 0}, "on_each_pair's_order": {"agree": 3, "disagree": 0}}, "HISS against HSE06": {"on_each_member's_sign": {"agree": 3, "disagree": 0}, "on_each_pair's_order": {"agree": 3, "disagree": 0}, "mean_difference": -0.267, "mean_absolute_difference_as_percent_of_the_mean_size": 7.1, "mean_absolute_difference_in_changes_between_members_as_percent_of_their_mean_size": 30.0}, "r²SCAN against HSE06": {"on_each_member's_sign": {"agree": 3, "disagree": 0}, "on_each_pair's_order": {"agree": 3, "disagree": 0}, "mean_difference": -0.167, "mean_absolute_difference_as_percent_of_the_mean_size": 4.4, "mean_absolute_difference_in_changes_between_members_as_percent_of_their_mean_size": 37.5}}}, {"quantity": "the level +2/+1 with the passivant, in eV over the valence edge of In₀.₅Ga₀.₅As", "methods_and_checks": ["Plane-wave PAW DFT, with waves that fade out about a cutoff of 510 eV and end at 561, the one k-point (¼, ¼, ¼) and 0.01 eV of Gaussian smearing. The meta-GGA r²SCAN and the screened hybrid HSE06 each relaxed all the atoms, at a fixed lattice. The learned potential PET-MAD proposed the forms. Each defect is in its lowest held charge, and a group such as OH is whole unless a note says otherwise. A layer's band edges are calculated apart, in the same functional on a k-mesh, and lined up by the potential at its inner atoms. They are the bulk material's, and lack a thin layer's confinement, though a monolayer's are those of the lone sheet. A crystal's have r²SCAN's shift from spin–orbit coupling, which nothing else has, and a glass's lie in the tails of its bands. Against 10 measured activation energies of H₂'s reaction with dangling bonds and of the H's loss, with zero-point terms, HSE06 was 0.35 eV off on average (16% of their size). That missed our marks, but beat predicting no change between like cases. The others' mean misses were: HISS 0.36 eV (17%), r²SCAN 0.39 eV (18%). At the Si and Ge of a channel, its barriers counted from H₂ in the gas were on average 0.33 eV too low (21%), and its energies to free an H atom 0.48 eV too high (18%). Some of the measured barriers count from H₂ dissolved in the oxide, which could move that first error by 0.1 eV (6%) either way. Those are all in Si, SiGe, SiC or SiO₂, and no other material's, passivant's or step's energy was checked. r²SCAN's anharmonic X–H stretches were on average 2.6% from 12 measured ones, some of them on free surfaces. That failed our check, as it did no better between like cases than predicting no change. Against 10 measured levels of dangling bonds at Si and SiC under SiO₂, HSE06 was 0.58 eV off on average (28% of the gap). That failed our check, as it did no better between like cases than predicting no change. On Si its +1/0 levels were on average 0.31 eV too low (28%), and its 0/−1 levels 0.13 eV too high (12%). On SiC those of a C adatom over a second-layer C, which may not be the measured centre, were 2.01 eV too high (62%). Against 46 measured levels of main-group defects in bulk crystals, placed in the middle of such stacks' channels, HSE06 gave a value for 43, and was 0.13 eV off on average (7% of the gap). That missed our marks, but beat predicting no change between like cases. Against 24 measured levels of transition metals placed likewise, HSE06 was 0.18 eV off on average (13% of the gap). That passed our check. Against 9 measured levels in insulators, which are less surely assigned, HSE06 gave a value for 7, and was 0.54 eV off on average (8% of the insulator's calculated gap), mostly too low. That missed our marks, but beat predicting no change between like cases. Against 36 measured valence offsets at insulators, HSE06 was 0.73 eV off on average (36% of their size), mostly too low. That missed our marks, but beat predicting no change between like cases. HSE06's isotropic hyperfine couplings were a median of 22% from 9 measured ones. That missed our marks, but beat predicting no change between like cases. For Al₂O₃ on cation-terminated In₀.₅Ga₀.₅As(001), the HSE06 barrier for holes from In₀.₅Ga₀.₅As into amorphous Al₂O₃, as a mean over its interfaces, is 0.50 eV (19%) under one laboratory's measurement. For Al₂O₃ on cation-terminated In₀.₅Ga₀.₅As(001), the HSE06 barrier for electrons from the valence edge of In₀.₅Ga₀.₅As into amorphous Al₂O₃, as a mean over its interfaces, is 0.08 eV (2%) under the median of 2 laboratories' measurements. On Al₂O₃ on cation-terminated In₀.₅Ga₀.₅As(001): The disorder of so small a cell leaves a built-in field of about 0.5 V/nm in the film, in HSE06, which shifts its levels with depth."], "members": [{"member": "at a depth of 2.0 Å (As89, which was bonded to two Ga and two In)", "note": "In HSE06 these two charges are never the lowest together. Bare: In HSE06 these atoms have left their sites in the clean stack, by up to 1.9 Å: in charge +1, 0, −1, −2 and −3, In99. The energies and levels of such a charge include that rearrangement.", "TASK": 0.3}, {"member": "at a depth of 4.9 Å (As75, which was bonded to two Ga and two In)", "note": "In HSE06 these two charges are never the lowest together. Bare: In HSE06's charge −3 a neighbouring In has moved into the vacant site and left its own, which makes another defect. So a level between such a charge and another joins two different defects. Bare: In HSE06 these atoms have left their sites in the clean stack, by up to 1.5 Å: in charge −2, In67. The energies and levels of such a charge include that rearrangement. Bare: In charge 0 and −3 the atoms ended in different forms in HSE06 and r²SCAN, so part of their difference is one of structure. Bare: In HSE06's charge +1 and 0 the stack has rebonded well beyond the defect, and an atom over 5 Å away has moved by over 1 Å. Its energy and levels include that rearrangement. With the passivant: In charge +1 the atoms ended in different forms in HSE06 and r²SCAN, so part of their difference is one of structure. With the passivant: In HSE06's charge +2 and +1 the stack has rebonded well beyond the defect, and an atom over 5 Å away has moved by over 1 Å. Its energy and levels include that rearrangement.", "HSE06": 0.7, "r²SCAN": 0.4}, {"member": "at a depth of 7.9 Å (As57, which was bonded to two Ga and two In)", "note": "In HSE06 these two charges are never the lowest together. Bare: In HSE06's charge −3 a neighbouring In has moved into the vacant site and left its own, which makes another defect. So a level between such a charge and another joins two different defects.", "HSE06": 0.59, "HISS": 0.81, "r²SCAN": 0.33}]}, {"quantity": "the level +2/0 with the passivant, in eV over the valence edge of In₀.₅Ga₀.₅As", "methods_and_checks": ["Plane-wave PAW DFT, with waves that fade out about a cutoff of 510 eV and end at 561, the one k-point (¼, ¼, ¼) and 0.01 eV of Gaussian smearing. The meta-GGA r²SCAN and the screened hybrid HSE06 each relaxed all the atoms, at a fixed lattice. The learned potential PET-MAD proposed the forms. Each defect is in its lowest held charge, and a group such as OH is whole unless a note says otherwise. A layer's band edges are calculated apart, in the same functional on a k-mesh, and lined up by the potential at its inner atoms. They are the bulk material's, and lack a thin layer's confinement, though a monolayer's are those of the lone sheet. A crystal's have r²SCAN's shift from spin–orbit coupling, which nothing else has, and a glass's lie in the tails of its bands. Against 10 measured activation energies of H₂'s reaction with dangling bonds and of the H's loss, with zero-point terms, HSE06 was 0.35 eV off on average (16% of their size). That missed our marks, but beat predicting no change between like cases. The others' mean misses were: HISS 0.36 eV (17%), r²SCAN 0.39 eV (18%). At the Si and Ge of a channel, its barriers counted from H₂ in the gas were on average 0.33 eV too low (21%), and its energies to free an H atom 0.48 eV too high (18%). Some of the measured barriers count from H₂ dissolved in the oxide, which could move that first error by 0.1 eV (6%) either way. Those are all in Si, SiGe, SiC or SiO₂, and no other material's, passivant's or step's energy was checked. r²SCAN's anharmonic X–H stretches were on average 2.6% from 12 measured ones, some of them on free surfaces. That failed our check, as it did no better between like cases than predicting no change. Against 10 measured levels of dangling bonds at Si and SiC under SiO₂, HSE06 was 0.58 eV off on average (28% of the gap). That failed our check, as it did no better between like cases than predicting no change. On Si its +1/0 levels were on average 0.31 eV too low (28%), and its 0/−1 levels 0.13 eV too high (12%). On SiC those of a C adatom over a second-layer C, which may not be the measured centre, were 2.01 eV too high (62%). Against 46 measured levels of main-group defects in bulk crystals, placed in the middle of such stacks' channels, HSE06 gave a value for 43, and was 0.13 eV off on average (7% of the gap). That missed our marks, but beat predicting no change between like cases. Against 24 measured levels of transition metals placed likewise, HSE06 was 0.18 eV off on average (13% of the gap). That passed our check. Against 9 measured levels in insulators, which are less surely assigned, HSE06 gave a value for 7, and was 0.54 eV off on average (8% of the insulator's calculated gap), mostly too low. That missed our marks, but beat predicting no change between like cases. Against 36 measured valence offsets at insulators, HSE06 was 0.73 eV off on average (36% of their size), mostly too low. That missed our marks, but beat predicting no change between like cases. HSE06's isotropic hyperfine couplings were a median of 22% from 9 measured ones. That missed our marks, but beat predicting no change between like cases. For Al₂O₃ on cation-terminated In₀.₅Ga₀.₅As(001), the HSE06 barrier for holes from In₀.₅Ga₀.₅As into amorphous Al₂O₃, as a mean over its interfaces, is 0.50 eV (19%) under one laboratory's measurement. For Al₂O₃ on cation-terminated In₀.₅Ga₀.₅As(001), the HSE06 barrier for electrons from the valence edge of In₀.₅Ga₀.₅As into amorphous Al₂O₃, as a mean over its interfaces, is 0.08 eV (2%) under the median of 2 laboratories' measurements. On Al₂O₃ on cation-terminated In₀.₅Ga₀.₅As(001): The disorder of so small a cell leaves a built-in field of about 0.5 V/nm in the film, in HSE06, which shifts its levels with depth."], "members": [{"member": "at a depth of 2.0 Å (As89, which was bonded to two Ga and two In)", "note": "Bare: In HSE06 these atoms have left their sites in the clean stack, by up to 1.9 Å: in charge +1, 0, −1, −2 and −3, In99. The energies and levels of such a charge include that rearrangement.", "HSE06": 0.19, "HISS": 0.35, "TASK": 0.01, "r²SCAN": -0.05}, {"member": "at a depth of 4.9 Å (As75, which was bonded to two Ga and two In)", "note": "Bare: In HSE06's charge −3 a neighbouring In has moved into the vacant site and left its own, which makes another defect. So a level between such a charge and another joins two different defects. Bare: In HSE06 these atoms have left their sites in the clean stack, by up to 1.5 Å: in charge −2, In67. The energies and levels of such a charge include that rearrangement. Bare: In charge 0 and −3 the atoms ended in different forms in HSE06 and r²SCAN, so part of their difference is one of structure. Bare: In HSE06's charge +1 and 0 the stack has rebonded well beyond the defect, and an atom over 5 Å away has moved by over 1 Å. Its energy and levels include that rearrangement. With the passivant: In charge +1 the atoms ended in different forms in HSE06 and r²SCAN, so part of their difference is one of structure. With the passivant: In HSE06's charge +2 and +1 the stack has rebonded well beyond the defect, and an atom over 5 Å away has moved by over 1 Å. Its energy and levels include that rearrangement."}, {"member": "at a depth of 7.9 Å (As57, which was bonded to two Ga and two In)", "note": "Bare: In HSE06's charge −3 a neighbouring In has moved into the vacant site and left its own, which makes another defect. So a level between such a charge and another joins two different defects.", "HSE06": 0.28, "HISS": 0.5, "TASK": 0.13, "r²SCAN": 0.05}]}, {"quantity": "the level +1/0 with the passivant, in eV over the valence edge of In₀.₅Ga₀.₅As", "methods_and_checks": ["Plane-wave PAW DFT, with waves that fade out about a cutoff of 510 eV and end at 561, the one k-point (¼, ¼, ¼) and 0.01 eV of Gaussian smearing. The meta-GGA r²SCAN and the screened hybrid HSE06 each relaxed all the atoms, at a fixed lattice. The learned potential PET-MAD proposed the forms. Each defect is in its lowest held charge, and a group such as OH is whole unless a note says otherwise. A layer's band edges are calculated apart, in the same functional on a k-mesh, and lined up by the potential at its inner atoms. They are the bulk material's, and lack a thin layer's confinement, though a monolayer's are those of the lone sheet. A crystal's have r²SCAN's shift from spin–orbit coupling, which nothing else has, and a glass's lie in the tails of its bands. Against 10 measured activation energies of H₂'s reaction with dangling bonds and of the H's loss, with zero-point terms, HSE06 was 0.35 eV off on average (16% of their size). That missed our marks, but beat predicting no change between like cases. The others' mean misses were: HISS 0.36 eV (17%), r²SCAN 0.39 eV (18%). At the Si and Ge of a channel, its barriers counted from H₂ in the gas were on average 0.33 eV too low (21%), and its energies to free an H atom 0.48 eV too high (18%). Some of the measured barriers count from H₂ dissolved in the oxide, which could move that first error by 0.1 eV (6%) either way. Those are all in Si, SiGe, SiC or SiO₂, and no other material's, passivant's or step's energy was checked. r²SCAN's anharmonic X–H stretches were on average 2.6% from 12 measured ones, some of them on free surfaces. That failed our check, as it did no better between like cases than predicting no change. Against 10 measured levels of dangling bonds at Si and SiC under SiO₂, HSE06 was 0.58 eV off on average (28% of the gap). That failed our check, as it did no better between like cases than predicting no change. On Si its +1/0 levels were on average 0.31 eV too low (28%), and its 0/−1 levels 0.13 eV too high (12%). On SiC those of a C adatom over a second-layer C, which may not be the measured centre, were 2.01 eV too high (62%). Against 46 measured levels of main-group defects in bulk crystals, placed in the middle of such stacks' channels, HSE06 gave a value for 43, and was 0.13 eV off on average (7% of the gap). That missed our marks, but beat predicting no change between like cases. Against 24 measured levels of transition metals placed likewise, HSE06 was 0.18 eV off on average (13% of the gap). That passed our check. Against 9 measured levels in insulators, which are less surely assigned, HSE06 gave a value for 7, and was 0.54 eV off on average (8% of the insulator's calculated gap), mostly too low. That missed our marks, but beat predicting no change between like cases. Against 36 measured valence offsets at insulators, HSE06 was 0.73 eV off on average (36% of their size), mostly too low. That missed our marks, but beat predicting no change between like cases. HSE06's isotropic hyperfine couplings were a median of 22% from 9 measured ones. That missed our marks, but beat predicting no change between like cases. For Al₂O₃ on cation-terminated In₀.₅Ga₀.₅As(001), the HSE06 barrier for holes from In₀.₅Ga₀.₅As into amorphous Al₂O₃, as a mean over its interfaces, is 0.50 eV (19%) under one laboratory's measurement. For Al₂O₃ on cation-terminated In₀.₅Ga₀.₅As(001), the HSE06 barrier for electrons from the valence edge of In₀.₅Ga₀.₅As into amorphous Al₂O₃, as a mean over its interfaces, is 0.08 eV (2%) under the median of 2 laboratories' measurements. On Al₂O₃ on cation-terminated In₀.₅Ga₀.₅As(001): The disorder of so small a cell leaves a built-in field of about 0.5 V/nm in the film, in HSE06, which shifts its levels with depth."], "members": [{"member": "at a depth of 2.0 Å (As89, which was bonded to two Ga and two In)", "note": "In HSE06 these two charges are never the lowest together. Bare: In HSE06 these atoms have left their sites in the clean stack, by up to 1.9 Å: in charge +1, 0, −1, −2 and −3, In99. The energies and levels of such a charge include that rearrangement.", "HSE06": -0.02, "HISS": 0.23, "TASK": -0.28}, {"member": "at a depth of 4.9 Å (As75, which was bonded to two Ga and two In)", "note": "In HSE06 these two charges are never the lowest together. Bare: In HSE06's charge −3 a neighbouring In has moved into the vacant site and left its own, which makes another defect. So a level between such a charge and another joins two different defects. Bare: In HSE06 these atoms have left their sites in the clean stack, by up to 1.5 Å: in charge −2, In67. The energies and levels of such a charge include that rearrangement. Bare: In charge 0 and −3 the atoms ended in different forms in HSE06 and r²SCAN, so part of their difference is one of structure. Bare: In HSE06's charge +1 and 0 the stack has rebonded well beyond the defect, and an atom over 5 Å away has moved by over 1 Å. Its energy and levels include that rearrangement. With the passivant: In charge +1 the atoms ended in different forms in HSE06 and r²SCAN, so part of their difference is one of structure. With the passivant: In HSE06's charge +2 and +1 the stack has rebonded well beyond the defect, and an atom over 5 Å away has moved by over 1 Å. Its energy and levels include that rearrangement.", "r²SCAN": -0.08}, {"member": "at a depth of 7.9 Å (As57, which was bonded to two Ga and two In)", "note": "In HSE06 these two charges are never the lowest together. Bare: In HSE06's charge −3 a neighbouring In has moved into the vacant site and left its own, which makes another defect. So a level between such a charge and another joins two different defects.", "HSE06": -0.03, "HISS": 0.19, "TASK": -0.25, "r²SCAN": -0.23}]}]}